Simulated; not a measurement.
{"series": "The residual resistivity of Ir (fcc) with Sn on sites of Ir", "what_changes": "their number", "about": "These values are gathered from the members' own records, and the series may have further members that aren't given here. A pair of members is compared in the methods that have both. The methods disagree on it if two put it in opposite orders, each by more than any stated margin, and it's otherwise too close to tell if one is within that margin. Signs are counted likewise. A percentage is null where the mean size is within the margin. Agreement between methods doesn't show that they're right.", "quantities": [{"quantity": "the residual resistivity, in µΩ·cm", "methods_and_checks": ["The Kubo–Greenwood formula on plane-wave DFT in VASP, with our own extrapolation from an added scattering rate η to none, in three random supercells of about 200 sites, with their atoms at rest after relaxations by a learned potential and then PBEsol. The cells' scatter leaves a value unsure by several per cent or more, in all the methods alike, so close members' order is unsure. We didn't calculate whether a crystal would hold so much disorder. We compared about 680 of our results with about 3 defects for each 100 sites, in PBEsol, with the dilute limit by another method and program, which they needn't match exactly. In hosts with ample carriers, about 530 defects with no spin gave a median of 0.99 times that limit, with four fifths between 0.78 and 1.22 times, and all between 0.3 and 2.5. Another 70 weak scatterers, whose limit is under 5 µΩ·cm, gave 0.8 to 2.3 times, and 34 that were run with spin 0.2 to 1.9. In semimetals and other hosts with few carriers, 46 gave 0.1 to 3.3 times. That leaves out the cases that we call unresolved and ten whose guests lay in another place, and no larger amount was compared. The functionals share these errors, so their spread is no bound on them. This method narrowly passed its lab check on crystals. r²SCAN (or PBEsol, for three with moments) was off by a factor of 1.32 on average, where our limit for passing is 1.35, against the measured residual resistivities of 21 crystals with 2 to 26% of vacancies or solutes. It gave 0.6 to 1.3 times the measured value, but 3.5 times for one nitride whose perfect crystal is unstable. It put in the right order all ten pairs that differ only in amount, and whose measured values differ by over 20%. None had interstitials or exchanged atoms, and none was of NiAl, TiN, Ru, Mo, Rh or Ir."], "members": [{"member": "2.9 for each 100 of all its sites", "r²SCAN": 12.3, "PBEsol": 12.6, "LDA": 12.4}, {"member": "5.8 for each 100 of all its sites", "r²SCAN": 26.5, "PBEsol": 26.3, "LDA": 26.0}, {"member": "12.0 for each 100 of all its sites", "r²SCAN": 59.3, "PBEsol": 57.3, "LDA": 56.5}], "agreement": {"margin": 2.0, "all methods": {"on_each_member's_sign": {"agree": 3, "disagree": 0}, "on_each_pair's_order": {"agree": 3, "disagree": 0}}, "PBEsol against r²SCAN": {"on_each_member's_sign": {"agree": 3, "disagree": 0}, "on_each_pair's_order": {"agree": 3, "disagree": 0}, "mean_difference": -0.633, "mean_absolute_difference_as_percent_of_the_mean_size": 2.5, "mean_absolute_difference_in_changes_between_members_as_percent_of_their_mean_size": 4.9}, "LDA against r²SCAN": {"on_each_member's_sign": {"agree": 3, "disagree": 0}, "on_each_pair's_order": {"agree": 3, "disagree": 0}, "mean_difference": -1.07, "mean_absolute_difference_as_percent_of_the_mean_size": 3.5, "mean_absolute_difference_in_changes_between_members_as_percent_of_their_mean_size": 6.2}}}]}